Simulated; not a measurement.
{"formula": "KGdMo2O8", "space_group": "P-1", "property": "orbital make-up of the electronic states", "method": {"name": "r²SCAN, with Löwdin's projections of the states", "program": "our DFT code", "known_error": "In our tests on 61 crystals, our DFT code and VASP agreed within 0.05 eV on a centre and 1 point on a share nine times in ten, but another choice of orbitals often changes a share by 10 to 60% of itself, and typically moves a centre by 0.1 eV, or by 0.3 for an early metal's d and 0.7 for a metal's p."}, "notes": ["Our DFT code projects the states on free atoms' orbitals, made orthogonal by Löwdin's method, and our own script averages over energy, so counts and shares are approximate.", "A shell's centre is the mean energy of the middle 80% of its filled states, over all its element's atoms, and its marks are the means around their 10% and 90% points. Its count includes its share of the bonds, so a formally empty shell has one too.", "What a shell has below the lowest energy that is counted, as in the 2s bands of N, O and F, is left out, so its count can be short.", "r²SCAN puts Gd's filled 4f states about 3 eV too high, and its empty ones too low.", "Energies are from the valence-band top, and states are counted down to −12 eV, or −17 for K 3p. A shell may have gaps between its marks, so its centre is a mean and needn't be a level. Weight in a distant band can pull a mark far out, and the centre too.", "The shares of the highest filled and the lowest empty state are means over any states that are degenerate with them. Those within 0.3 eV can differ, since a flatter band nearby can outweigh that state.", "The rest of the states lies in shells that aren't named, such as most elements' outer s, or in no orbital, as between the atoms. Most metals' empty p shells aren't projected on, so their neighbours' counts and shares take in part of that weight.", "The d shell of Gd is wide enough to take in part of the neighbours' states, so its weight in the filled states can be too high.", "These states are calculated without spin–orbit coupling, which would split Gd 4f.", "The remaining notes are on the crystal's structure and ground state.", "In a wide-gap oxide of Ti, V, Nb, Ta, Mo or W, the gap in r²SCAN is typically 0 to 15% below the measured edge of absorption, by our tests.", "r²SCAN can choose the wrong magnetic order, or give one to a crystal that really has none."], "caution": "The crystal's structure or ground state is in some doubt; see the notes after the results.", "structure": {"cell": {"a": 5.286, "b": 6.914, "c": 10.677, "alpha": 93.98, "beta": 103, "gamma": 112.46}, "sites": [["K", "2i", 0.19, 0.3055, 0.0567], ["Gd", "2i", 0.3075, 0.1866, 0.4382], ["Mo", "2i", 0.0424, 0.4279, 0.6714], ["Mo", "2i", 0.4249, 0.0618, 0.7832], ["O", "2i", 0.0544, 0.3573, 0.306], ["O", "2i", 0.175, 0.0595, 0.6295], ["O", "2i", 0.2387, 0.4102, 0.8185], ["O", "2i", 0.2544, 1.0018, 0.9042], ["O", "2i", 0.2727, 0.8124, 0.4147], ["O", "2i", 0.2827, 0.4831, 0.5679], ["O", "2i", 0.2882, 0.6945, 0.1579], ["O", "2i", 0.4301, 0.1267, 0.2493]], "relaxed_in": "r²SCAN", "starting_structure": "a calculated one from the Materials Project"}, "values": {"filled_shells": {"K 3p": {"electrons_per_atom": 6.0, "centre_eV": -10.38, "lower_mark_eV": -10.5, "upper_mark_eV": -10.3}, "Gd 5d": {"electrons_per_atom": 1.1, "centre_eV": -2.95, "lower_mark_eV": -4.5, "upper_mark_eV": -1.0}, "Gd 4f": {"electrons_per_atom": 7.1, "centre_eV": -2.41, "lower_mark_eV": -2.8, "upper_mark_eV": -1.9}, "Mo 4d": {"electrons_per_atom": 3.4, "centre_eV": -3.7, "lower_mark_eV": -4.5, "upper_mark_eV": -2.5}, "O 2p": {"electrons_per_atom": 4.8, "centre_eV": -2.0, "lower_mark_eV": -4.2, "upper_mark_eV": -0.4}}, "shares_within_0.3_eV_of_the_valence_band_top_percent": {"O 2p": 96, "Mo 4d": 1, "the rest": 2}, "shares_within_0.3_eV_of_the_conduction_band_bottom_percent": {"Mo 4d": 55, "O 2p": 30, "Gd 5d": 5, "Gd 4f": 4, "the rest": 5}, "shares_of_the_highest_filled_state_percent": {"O 2p": 97, "Mo 4d": 1, "the rest": 2}, "shares_of_the_lowest_empty_state_percent": {"Mo 4d": 57, "O 2p": 27, "Gd 5d": 6, "Gd 4f": 1, "the rest": 8}}, "ground_state": {"method": "r²SCAN", "program": "our DFT code", "energy_above_hull_meV_per_atom": 0, "magnetic_order": "antiferromagnetic", "kind_of_order_is_decided_in_this_method": false}, "notes_on_the_results": {"notes": ["The highest energy at which K 3p holds most of the states is −10.26 eV, and the next band begins 5.40 eV above that.", "The remaining notes are on the crystal's structure and ground state.", "The magnetic order is undecided, since the lowest states are too close to rank with confidence."]}, "run_times": {"this_property": ["Our DFT code, r²SCAN single point with density of states (24 atoms, 72 k-points, 648-point k-mesh for the density of states, spin-polarised): 8.4 min on 16 vCPUs (AMD EPYC)."]}}